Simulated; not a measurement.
{"formula": "LaAu5Ga2", "space_group": "Immm", "property": "Bader charges", "method": {"name": "r²SCAN, with Bader's analysis of the density", "program": "our DFT code", "known_error": "In our tests on over 100 crystals, our DFT code's and VASP's mean charges of an element differed by 0.01 e in the median, and by about 0.3 e at most, in perchlorates, where our DFT code's match a calculation with all the electrons."}, "notes": ["Sites are numbered by element in the order of the structure's list, and are given only where an element's atoms differ by 0.05 e or more.", "A Bader charge is not an oxidation state: in a salt it's usually smaller, and in an alloy it also counts how the atoms share the space.", "Our own script averages the atoms' charges, and gives any maximum of the density on a bond between two like atoms of a non-metal or metalloid to those atoms.", "Electrons between the atoms, as in an electride, count as an atom's unless the density has a maximum there.", "The values leave out spin–orbit coupling."], "values": {"mean_charges_e": {"La": 1.75, "Au": -0.57, "Ga": 0.55}, "charges_of_unlike_sites_e": {"Au1": -0.39, "Au2": -0.62}, "mean_basin_volumes_Å3": {"La": 22.4, "Au": 22.1, "Ga": 13.9}}, "structure": {"cell": {"a": 4.221, "b": 7.225, "c": 10.534}, "sites": [["La", "2a", 0, 0, 0], ["Au", "2d", 0.5, 0, 0.5], ["Au", "8l", 0, 0.1998, 0.3627], ["Ga", "4j", 0.5, 0, 0.2545]], "relaxed_in": "r²SCAN", "starting_structure": "a calculated one from the Alexandria database"}, "ground_state": {"method": "r²SCAN", "program": "our DFT code", "energy_above_hull_meV_per_atom": 28, "magnetic_order": "none"}, "run_times": {"this_property": ["Our DFT code, r²SCAN single point with Bader charges (8 atoms, 576 k-points): 27 s on 4 vCPUs (AMD EPYC)."]}}